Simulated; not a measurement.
{"material": "amorphous SiO₂/largely crystalline HfO₂ with an oxide layer of 75% Ti and 25% Ga", "family": "dipole layers between amorphous silica and largely crystalline hafnia", "design": {"dopant": "Ga", "codopant": "Ti", "share": 75}, "added_cations_1e14_per_cm2": {"Ga": 1.81, "Ti": 5.44}, "method": "Learned potentials made this structure. NEP89 quenched the two films, and PET-MAD relaxed them, and then, with every mass set to 25 u, melted the middle of the stack at 5000 K, held it at 3200 K for 4.5 ps, cooled it to 1400 K in 9 ps and then to 100 K, and relaxed it. r²SCAN at 500 eV (PAW, Γ point, dipole correction) then relaxed it for up to 12 steps, towards 0.12 eV/Å. Atoms tagged 0 stayed where the potentials put them, and those tagged 2 moved as one body. The undoped stacks' and crystalline oxides' values were calculated beforehand in the DFT code, with the same PAW files. A threshold shift is the vacuum step of a blank, which is the same stack with a layer of HfO₂, less this stack's.", "check_against_measurements": "This method missed its check: for six elements, differences between mean shifts were 0.32 V off, where 0.25 was allowed and predicting no change gives 0.44. That supports a large change's direction, and not its size. The other quantities are unchecked. No measured shift was compared for Ga. Measured with Ti alone, in other stacks: about +0.25 V for 1 nm of its oxide (Maeng et al., Applied Physics Letters 96, 082905, 2010).", "limits": "There is no silicon channel, gate metal or fixed charge, and the layer was put at the interface by hand. The potentials have no explicit long-range electrostatics. PET-MAD's energies favour large dipoles more than r²SCAN's do, so it probably exaggerates differences between layers. The slab's free faces can set its gap. The melt's height is fixed by an assumed volume for each oxide, which the added thickness mostly repeats.", "note": "This is one small glass. Its step scatters from glass to glass by 0.6 to 1.2 V, depending on the layer, so only the mean of many is a prediction. A state's shares are as the DFT code divides it among the atoms, and another division would give other shares.", "zero_of_the_shifts": "The blank only adds HfO₂ to HfO₂, which should shift nothing, yet its vacuum step lies 0.26 ± 0.05 V from that of the stack with no layer, for an unknown cause. So the zero of these shifts is unsure by about that much, and those from the blank were mostly more negative than the measured ones.", "threshold_shift_of_all_cells_V": {"mean": 0.003, "standard_error": 0.065, "cells": 126, "mean_from_the_stack_with_no_layer": 0.259}, "r2SCAN": {"vacuum_step_hafnia_less_silica_eV": -2.083, "slab_gap_eV": 2.944, "highest_filled_state_shares": {"Si": 0.01, "O": 0.95, "Hf": 0.02, "Ti": 0.0, "Ga": 0.02}, "lowest_empty_state_shares": {"Si": 0.0, "O": 0.21, "Hf": 0.03, "Ti": 0.75, "Ga": 0.0}, "threshold_shift_V": 0.3, "largest_force_left_eV_per_angstrom": 0.104, "dopants": {"Ga": {"effective_coordination_number": 4.21, "oxygen_bond_angstrom": 1.887, "share_of_its_oxygens_on_Si": 0.12, "share_of_its_oxygens_on_Hf": 0.88}, "Ti": {"effective_coordination_number": 4.72, "oxygen_bond_angstrom": 1.917, "share_of_its_oxygens_on_Si": 0.36, "share_of_its_oxygens_on_Hf": 0.68}}, "Si_O_Si_bridges": 42, "oxygens_on_one_Si": 12, "O_O_bonds": 0}, "structure_from_the_learned_potentials": {"cell_angstrom": [10.5, 10.5, 29.0], "elements": "Si Si Si O O Si O Si O O O O O Si O Si O Si O O O Si O O Si O O O O O Si Si Si O Si Si O Si O O O O Si O Si O O O O O Si Si O O O Si Si O O O Si O O Si O O O O O O O O O O Hf O Hf Hf Hf O O Hf O O O O O O Hf Hf O Hf Hf O O Hf Hf O O Hf Hf Hf O O O Hf O Hf O Hf Hf O O O O O Hf O O Hf O O O O O O O O O O Hf O O O O O Hf O O Hf O O O Hf O O O Ti O Ga O Ti Ga O Ti O Ti O O O O O Ti O O O Ti", "tags": "01111111100001010101110111110010001100111110011111000000000100001001011121112222112112211221212212122121211122121112112211112121121122212122222111111111111111111111111", "positions_angstrom": [[6.223, 4.49, 6.68], [6.008, 4.155, 9.77], [9.054, 7.003, 11.898], [2.561, 2.476, 11.291], [5.584, 6.671, 13.996], [1.335, 5.989, 10.579], [0.973, 5.091, 9.283], [0.256, 8.862, 13.434], [0.166, 7.532, 14.452], [4.187, 0.811, 6.03], [7.568, 8.087, 6.132], [6.368, 3.982, 8.208], [7.666, 4.291, 5.932], [5.566, 7.993, 12.921], [9.73, 7.758, 7.613], [3.138, 0.976, 11.399], [4.166, 2.169, 8.224], [8.443, 2.434, 10.605], [9.373, 4.705, 7.867], [8.625, 6.15, 13.224], [4.238, 8.802, 13.409], [3.326, 9.956, 14.066], [4.89, 8.663, 6.485], [10.445, 6.398, 11.327], [8.815, 0.404, 14.968], [6.106, 5.716, 10.004], [8.005, 7.214, 10.703], [7.034, 10.176, 10.899], [3.679, 10.112, 8.323], [10.27, 10.38, 7.34], [7.467, 0.13, 9.394], [9.988, 9.17, 8.354], [6.169, 7.696, 6.94], [6.127, 0.39, 8.505], [6.49, 7.24, 10.106], [3.408, 3.877, 11.352], [9.416, 6.224, 5.583], [9.2, 7.764, 6.078], [9.693, 3.42, 10.24], [2.318, 5.065, 11.45], [3.891, 0.231, 15.41], [1.155, 8.915, 12.07], [1.643, 8.909, 10.488], [8.571, 9.499, 9.031], [10.389, 3.931, 8.879], [5.474, 7.759, 11.3], [8.262, 1.527, 9.27], [7.067, 3.336, 10.702], [2.178, 7.373, 10.331], [9.34, 8.553, 12.415], [9.216, 4.729, 6.237], [3.746, 9.859, 6.703], [6.428, 7.874, 8.564], [5.076, 3.48, 6.075], [2.205, 9.547, 6.163], [0.645, 10.102, 6.007], [0.906, 2.618, 6.338], [0.977, 9.071, 8.974], [0.717, 1.18, 5.535], [4.454, 3.863, 10.124], [3.995, 2.358, 6.604], [5.842, 6.102, 6.642], [2.51, 2.918, 6.212], [4.596, 0.791, 8.986], [4.556, 0.96, 10.589], [0.59, 2.769, 7.958], [10.373, 3.712, 5.661], [2.362, 10.347, 10.57], [10.183, 8.895, 5.312], [6.903, 8.797, 13.206], [6.298, 6.82, 18.102], [4.282, 4.044, 12.674], [9.8, 4.899, 21.866], [8.067, 1.258, 19.944], [9.782, 7.749, 19.622], [9.761, 6.406, 18.169], [1.051, 0.764, 22.159], [6.3, 8.672, 23.256], [2.796, 3.426, 23.258], [6.3, 10.146, 21.867], [0.673, 3.438, 16.853], [0.781, 4.995, 18.289], [6.299, 2.174, 21.673], [2.646, 0.549, 18.09], [0.692, 5.92, 16.329], [4.548, 2.129, 23.631], [1.05, 2.134, 23.631], [4.623, 1.055, 20.016], [7.974, 5.515, 17.933], [9.8, 3.428, 23.258], [2.801, 10.149, 21.872], [9.951, 2.269, 19.645], [6.297, 3.424, 23.258], [7.549, 0.585, 13.997], [1.05, 7.382, 23.632], [9.803, 8.677, 23.26], [6.369, 8.114, 19.646], [2.8, 2.176, 21.673], [6.406, 9.993, 18.373], [4.549, 0.762, 22.158], [4.547, 6.011, 22.152], [1.864, 7.423, 15.744], [6.303, 7.422, 21.669], [6.555, 4.089, 18.607], [8.046, 2.129, 23.629], [4.549, 4.699, 14.47], [8.675, 4.455, 16.185], [2.853, 2.006, 19.549], [8.051, 7.379, 23.625], [1.049, 6.016, 22.155], [6.233, 2.057, 18.973], [1.046, 4.576, 23.685], [9.989, 9.144, 18.039], [1.041, 0.88, 20.064], [1.173, 8.804, 19.863], [4.548, 4.57, 23.679], [2.747, 7.464, 19.463], [1.019, 6.244, 20.011], [9.806, 2.178, 21.675], [2.8, 8.675, 23.258], [4.11, 3.392, 18.9], [7.868, 6.748, 16.094], [1.914, 9.189, 14.489], [9.338, 3.92, 18.667], [8.048, 4.572, 23.681], [8.006, 6.438, 19.98], [9.802, 10.149, 21.871], [4.369, 8.733, 19.243], [8.732, 1.405, 11.81], [6.299, 4.896, 21.866], [4.456, 9.981, 17.555], [8.178, 9.018, 19.666], [4.551, 7.377, 23.625], [2.798, 7.426, 21.671], [9.81, 7.428, 21.672], [5.183, 5.514, 16.359], [8.048, 6.011, 22.154], [7.804, 1.839, 17.557], [2.796, 4.898, 21.87], [8.049, 0.761, 22.158], [4.552, 9.819, 23.683], [8.048, 9.821, 23.684], [1.052, 9.824, 23.688], [4.748, 5.166, 18.354], [0.119, 4.595, 14.206], [5.089, 1.452, 17.342], [9.968, 10.166, 14.045], [9.32, 2.823, 16.748], [10.12, 1.059, 18.038], [1.526, 4.318, 15.369], [2.845, 5.949, 14.898], [8.359, 10.412, 18.076], [4.468, 2.019, 15.67], [4.503, 6.276, 20.023], [8.006, 10.196, 12.458], [5.65, 3.15, 14.966], [6.082, 7.074, 15.899], [8.381, 10.067, 16.289], [5.042, 8.488, 16.321], [2.76, 5.858, 18.09], [3.171, 0.633, 12.975], [1.26, 3.388, 19.516], [9.495, 5.804, 14.812], [2.241, 8.517, 17.513], [9.49, 1.832, 15.296], [3.116, 3.378, 15.359], [1.04, 10.055, 18.503]]}, "structure_after_r2SCAN": {"cell_angstrom": [10.5, 10.5, 29.0], "elements": "Si Si Si O O Si O Si O O O O O Si O Si O Si O O O Si O O Si O O O O O Si Si Si O Si Si O Si O O O O Si O Si O O O O O Si Si O O O Si Si O O O Si O O Si O O O O O O O O O O Hf O Hf Hf Hf O O Hf O O O O O O Hf Hf O Hf Hf O O Hf Hf O O Hf Hf Hf O O O Hf O Hf O Hf Hf O O O O O Hf O O Hf O O O O O O O O O O Hf O O O O O Hf O O Hf O O O Hf O O O Ti O Ga O Ti Ga O Ti O Ti O O O O O Ti O O O Ti", "tags": "01111111100001010101110111110010001100111110011111000000000100001001011121112222112112211221212212122121211122121112112211112121121122212122222111111111111111111111111", "positions_angstrom": [[6.223, 4.49, 6.68], [6.046, 4.182, 9.768], [9.188, 7.176, 11.794], [2.549, 2.621, 11.147], [5.715, 6.886, 13.816], [1.42, 6.082, 10.454], [1.011, 5.089, 9.242], [0.387, 9.032, 13.311], [0.374, 7.765, 14.368], [4.187, 0.811, 6.03], [7.568, 8.087, 6.132], [6.368, 3.982, 8.208], [7.666, 4.291, 5.932], [5.693, 8.215, 12.794], [9.73, 7.758, 7.613], [3.096, 1.119, 11.309], [4.166, 2.169, 8.224], [8.459, 2.461, 10.536], [9.373, 4.705, 7.867], [8.815, 6.344, 13.134], [4.417, 9.108, 13.243], [3.508, 10.222, 13.97], [4.89, 8.663, 6.485], [10.541, 6.586, 11.157], [9.053, 0.685, 14.804], [6.326, 5.707, 10.116], [8.088, 7.383, 10.661], [7.063, 10.312, 10.888], [3.679, 10.112, 8.323], [10.27, 10.38, 7.34], [7.493, 0.171, 9.355], [9.988, 9.17, 8.354], [6.169, 7.696, 6.94], [6.127, 0.39, 8.505], [6.577, 7.266, 10.078], [3.422, 3.996, 11.277], [9.416, 6.224, 5.583], [9.2, 7.764, 6.078], [9.675, 3.492, 10.24], [2.364, 5.204, 11.407], [4.168, 0.542, 15.242], [1.372, 8.923, 12.037], [1.742, 8.97, 10.422], [8.571, 9.499, 9.031], [10.389, 3.931, 8.879], [5.559, 7.883, 11.207], [8.298, 1.562, 9.193], [7.032, 3.259, 10.688], [2.314, 7.445, 10.2], [9.495, 8.738, 12.3], [9.216, 4.729, 6.237], [3.746, 9.859, 6.703], [6.428, 7.874, 8.564], [5.076, 3.48, 6.075], [2.205, 9.547, 6.163], [0.645, 10.102, 6.007], [0.906, 2.618, 6.338], [0.977, 9.071, 8.974], [0.717, 1.18, 5.535], [4.462, 4.018, 10.046], [3.995, 2.358, 6.604], [5.842, 6.102, 6.642], [2.51, 2.918, 6.212], [4.596, 0.791, 8.986], [4.548, 1.0, 10.58], [0.59, 2.769, 7.958], [10.373, 3.712, 5.661], [2.286, 10.497, 10.498], [10.183, 8.895, 5.312], [7.052, 8.936, 13.184], [6.584, 7.198, 17.879], [4.306, 4.119, 12.598], [10.111, 5.376, 21.651], [8.373, 1.67, 19.743], [10.088, 8.172, 19.407], [10.049, 6.824, 17.964], [1.362, 1.241, 21.944], [6.611, 9.15, 23.041], [3.107, 3.903, 23.043], [6.611, 10.623, 21.652], [0.949, 3.749, 16.674], [1.055, 5.386, 18.1], [6.611, 2.651, 21.458], [2.963, 0.932, 17.898], [0.932, 6.185, 16.151], [4.859, 2.606, 23.416], [1.361, 2.611, 23.416], [4.935, 1.499, 19.814], [8.268, 5.906, 17.738], [10.111, 3.905, 23.044], [3.112, 10.626, 21.658], [10.254, 2.69, 19.433], [6.608, 3.902, 23.043], [7.734, 0.776, 13.902], [1.361, 7.859, 23.417], [10.114, 9.154, 23.045], [6.664, 8.51, 19.413], [3.111, 2.654, 21.458], [6.704, 10.322, 18.152], [4.861, 1.239, 21.943], [4.859, 6.488, 21.937], [2.143, 7.678, 15.624], [6.614, 7.9, 21.454], [6.845, 4.502, 18.419], [8.357, 2.607, 23.414], [4.794, 4.972, 14.27], [8.946, 4.775, 16.023], [3.164, 2.42, 19.325], [8.362, 7.856, 23.41], [1.36, 6.493, 21.94], [6.529, 2.498, 18.754], [1.357, 5.053, 23.47], [10.293, 9.563, 17.875], [1.345, 1.312, 19.848], [1.485, 9.245, 19.685], [4.86, 5.048, 23.464], [3.046, 7.892, 19.239], [1.321, 6.679, 19.789], [10.117, 2.656, 21.46], [3.112, 9.152, 23.043], [4.408, 3.788, 18.639], [8.13, 7.065, 15.897], [2.163, 9.419, 14.464], [9.64, 4.334, 18.481], [8.359, 5.049, 23.466], [8.3, 6.871, 19.769], [10.113, 10.626, 21.656], [4.664, 9.153, 19.05], [8.892, 1.444, 11.709], [6.61, 5.373, 21.651], [4.765, 10.346, 17.338], [8.478, 9.432, 19.486], [4.862, 7.854, 23.41], [3.11, 7.903, 21.456], [10.122, 7.905, 21.457], [5.454, 5.847, 16.154], [8.36, 6.488, 21.939], [8.088, 2.218, 17.372], [3.108, 5.376, 21.655], [8.361, 1.238, 21.943], [4.863, 10.296, 23.468], [8.36, 10.298, 23.469], [1.363, 10.302, 23.473], [5.028, 5.574, 18.13], [0.398, 4.841, 14.036], [5.409, 1.805, 17.144], [10.188, 10.377, 13.92], [9.629, 3.126, 16.53], [10.406, 1.474, 17.828], [1.82, 4.59, 15.184], [3.068, 6.195, 14.715], [8.641, 10.791, 17.929], [4.76, 2.338, 15.478], [4.799, 6.699, 19.8], [8.127, 10.328, 12.372], [5.945, 3.472, 14.771], [6.353, 7.407, 15.674], [8.658, 10.401, 16.161], [5.292, 8.797, 16.123], [3.042, 6.289, 17.835], [3.149, 0.86, 12.896], [1.57, 3.799, 19.304], [9.77, 6.029, 14.676], [2.51, 8.878, 17.355], [9.736, 2.121, 15.074], [3.414, 3.676, 15.294], [1.35, 10.473, 18.315]]}, "run_times": ["melt and quench of 2 cells with the learned potential PET-MAD, 64 runs (167 atoms): 2,525 to 5,817 s each on 4 vCPUs (AMD EPYC, Intel Xeon).", "r²SCAN relaxation, 128 runs (167 atoms): 104 to 1,191 s each on 16 vCPUs (AMD EPYC, Intel Xeon).", "HSE06 single point, 4 runs (167 atoms): 773 to 1,158 s each on 16 vCPUs (Intel Xeon)."]}